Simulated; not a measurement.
{"formula": "GaAlSb2", "space_group": "R3m", "property": "surface energy and band edges", "of": {"face": "(1 0 -1 1)", "terminations": ["half a plane of Ga, with Sb at 1.39 Å beneath it as cut", "half a plane of Ga, with Sb at 0.46 Å beneath it as cut"]}, "method": {"name": "r²SCAN+rVV10 on a slab", "program": "dft"}, "notes": ["The cut leaves half of one plane on each side, and a face that ends in a whole plane can have very different values.", "The cut breaks 6.4 Ga–Sb (2.65 Å) and 3.2 Al–Sb (2.66 Å) bonds per nm², for the two new faces together.", "The slab's two sides differ, so its energy and stress are their means, and any pair of numbers is in the order of the terminations.", "The slab is bare and stoichiometric. A learned potential (PET-OMat) chose its cut.", "The values leave out spin–orbit coupling.", "The remaining notes are on the crystal's structure and ground state.", "Without spin–orbit coupling, a narrow gap in r²SCAN+rVV10 of a compound of Sb, Te, Hg or Tl can be too wide as well as too narrow.", "With spin–orbit coupling a gap in r²SCAN+rVV10 is usually too narrow, so it needn't be nearer the real one than the gap without."], "caution": "Some of these results are doubtful; see the notes after them.", "structure": {"cell": {"a": 4.338, "c": 21.234}, "sites": [["Ga", "3a", 0, 0, 0], ["Al", "3a", 0, 0, 0.4997], ["Sb", "3a", 0, 0, 0.1246], ["Sb", "3a", 0, 0, 0.6253]], "relaxed_in": "r²SCAN+rVV10", "starting_structure": "a calculated one from the Materials Project", "slab": {"atoms": 48, "thickness_A": 22.2, "surface_cell": {"a": 4.34, "b": 14.38, "gamma": 90.0}}}, "values": {"mean_surface_energy_J_per_m2": null, "ionisation_energy_eV": null, "electron_affinity_eV": null}, "ground_state": {"method": "r²SCAN+rVV10", "program": "dft", "energy_above_hull_meV_per_atom": 3, "magnetic_order": "none"}, "notes_on_the_results": {"notes": ["As cut, the slab has an electric field inside, from a polar cut or from charge that passes between its sides, and it wasn't relaxed. Another termination of this face needn't have one. Such a field tilts a slab's levels, and makes its energy depend on its thickness. So its figures are unreliable, and none is given as a value."], "on_the_method": {"known_error": "None applies, since it gives no value."}}, "run_times": {"this_property": ["The learned potential PET-OMat, first guess at the structure, which DFT may not use (4 atoms): 8 s on 4 vCPUs (Intel Xeon).", "The learned potential PET-OMat, screening and relaxations of candidate slabs, 5 runs (at most 128 atoms): from 26 s (1 face) to 2.1 min (12 faces) on 16 vCPUs, summing to 4.7 min.", "r²SCAN+rVV10 relaxation in a fixed cell, 4 runs (cell with vacuum): from 22 s (28 atoms, 12 k-points, 4 steps) to 39 s (40 atoms, 9 k-points, 5 steps) on 16 vCPUs (AMD EPYC), summing to 2.0 min.", "r²SCAN+rVV10 single point, 12 runs: from 17 s (28 atoms, 9 k-points, cell with vacuum) to 2.1 min (48 atoms, 52 k-points, cell with vacuum) on 16 vCPUs (AMD EPYC), summing to 12 min.", "r²SCAN+rVV10 single point, 14 runs: from 7 s (4 atoms, 256 k-points) to 2.4 min (40 atoms, 21 k-points, cell with vacuum) on 4 vCPUs, summing to 13 min.", "r²SCAN+rVV10 single point (40 atoms, 21 k-points, cell with vacuum): 4 s on one H100 GPU.", "r²SCAN+rVV10 single point with band energies, 2 runs (40 atoms, cell with vacuum): 55 s (21 k-points, bands at 21 k-points) and 80 s (16 k-points, bands at 20 k-points) on 16 vCPUs (AMD EPYC).", "r²SCAN+rVV10 single point with band energies, 2 runs (4 atoms, bands at 1 k-point): 3 s (108 k-points) and 9 s (196 k-points) on 4 vCPUs.", "HSE06 single point with band energies (4 atoms, 108 k-points, bands at 1 k-point): 10 s on 16 vCPUs (AMD EPYC).", "HSE06 single point, 2 runs (28 atoms, cell with vacuum): 11 min (9 k-points) and 19 min (8 k-points) on 16 vCPUs (AMD EPYC).", "Together these used 14 vCPU-hours and 4 s of an H100.", "These runs were for 7 cuts of its faces together."]}}